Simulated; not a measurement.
{"formula": "CuInS2", "space_group": "P-4m2", "property": "point defect", "of": {"defect": "Cu vacancy"}, "method": {"name": "HSE06 supercell at one k-point, with the atoms relaxed from where r²SCAN left them after a search in PBEsol, and corrected for its size, with r²SCAN's changes of energy in a larger supercell of 96 atoms", "program": "VASP 6.6.1, with our DFT code for the band gap and the permittivities, our DFT code for the step to the valence-band top and the gap's change on relaxing, and pydefect 0.10.1 for the correction", "known_error": "This sort of defect wasn't checked systematically, but donors' levels deeper than 0.1 eV were 0.3 eV from measured ones on average, and anion vacancies' 0.5 eV; those tests had no larger supercell and no relaxation in the hybrid. Any check of this hybrid's levels against measurement, here or in the notes, used r²SCAN's step from the supercell's highest filled level to the valence-band top. None was repeated with the hybrid's own step, which is used here. That step is calculated in our DFT code, and is taken to be the same in VASP."}, "notes": ["A shallow level's depth isn't the hybrid's own, since the model takes its mass and permittivity from the study in r²SCAN.", "The remaining notes are on the crystal's structure and ground state.", "r²SCAN puts Cu's and Ag's filled d levels too high, so such a compound's gap is typically 0.6 to 1.1 eV too narrow, and can close."], "caution": "Some of these results are doubtful; see the notes after them.", "values": {"host_band_gap_eV": 1.23, "stable_charges": [0, -1], "transition_levels": [{"charges": "0/-1", "above_valence_band_eV": 0.06, "below_conduction_band_eV": 1.17, "kind": "shallow acceptor"}]}, "structure": {"cell": {"a": 3.932, "c": 5.49}, "sites": [["Cu", "1a", 0, 0, 0], ["In", "1c", 0.5, 0.5, 0.5], ["S", "2g", 0, 0.5, 0.2222]], "relaxed_in": "r²SCAN", "starting_structure": "a calculated one from the Open Quantum Materials Database"}, "ground_state": {"method": "r²SCAN", "program": "our DFT code", "energy_above_hull_meV_per_atom": 0, "magnetic_order": "none"}, "notes_on_the_results": {"notes": ["Charges from +1 to −1 were calculated, in a supercell of 48 atoms whose images lie 10.4 Å apart. There, at one mean-value k-point, away from Γ, VASP relaxed six defect structures with PBEsol, and then, with r²SCAN, the best at each charge that the defect held. A relaxation stops, often at its first step in the second functional, once it is predicted to gain under 4 meV more in the first or 8 meV in the second, and that gain is counted. One that runs out of steps may have up to 50 meV left. The size correction (after Kumagai and Oba) uses a static permittivity of 11.7 to 12.3 by axis. Across a direct gap of only 0.32 eV that permittivity may be too large, and so the correction too small.", "VASP then relaxed the perfect cell and two of the defect's structures in HSE06, on the same lattice. The perfect cell's atoms moved by up to 0.04 Å, which gained 0.12 eV, and the defect's structures were given the same moves beforehand. The valence-band top is the perfect cell's highest level, moved by HSE06's own step from its k-point to the true top. The gap of 1.23 eV is HSE06's by our DFT code on r²SCAN's structure, plus the 0.11 eV by which relaxing widened it in the crystal's own cell. The step from the perfect cell's highest filled level to the valence-band top is 0.12 eV, by two HSE06 runs in our DFT code: the relaxed perfect supercell at its one k-point, and the crystal's own cell on a k-mesh, with its atoms given that part of the supercell's moves which keeps the crystal's symmetry. Having only one k-point shifts that level, usually downwards through the exact exchange, and counting the step from it cancels that error.", "With r²SCAN, VASP also relaxed the states that are stable or nearly so in a larger supercell, of 96 atoms whose images lie 13.5 Å apart, and corrected them likewise. That changed their energies by +0.02 eV at −1. HSE06 wasn't run in that cell, and its energies at those charges are given the same changes.", "As the Fermi level rises through the gap, the defect's charge goes from 0 to −1. (0/−1) is shallow: no deeper state of its hole was found, and a hydrogen-like model with a calculated band mass of 0.64 free-electron masses binds it by roughly 0.06 eV. No positive state was found to be stable in the gap.", "Counting from the valence-band top, the study from r²SCAN's energies, in HSE06's gap of 1.12 eV on r²SCAN's structure, has (0/−1) shallow, about 0.06 eV from the valence-band top by a hydrogen-like model.", "At a charge of −1, its 4 nearest S (at first 2.33 Å away) move about 0.05 Å inwards.", "In HSE06 some of the charge is in a band at a charge of 0, so that state is left out.", "The defect's own relaxation in HSE06 gained 0.00 eV at −1.", "These further numbers aren't settled. A state at a charge of 0 isn't counted, since some of the charge is in a band. If it is counted, then by HSE06's own states, at 0 and −1, (0/−1) lies 0.15 eV above the valence-band top. The energy of so spread a hole depends on the cell. At its one k-point, the perfect crystal's highest filled level lies 0.12 eV below the valence-band top, and the hole gains up to 0.13 eV by exchange with itself.", "Another form of this crystal is 1 meV per atom lower, so this one may be unstable to a distortion that this supercell can't hold."]}, "run_times": {"this_property": ["Our DFT code, r²SCAN single point (4 atoms, 96 k-points): 11 s on 4 vCPUs (AMD EPYC 7R43).", "Our DFT code, HSE06 single point with band energies (4 atoms, 245 k-points, bands at 4 k-points): 37 s on 16 vCPUs (AMD EPYC).", "Our DFT code, r²SCAN single point with band energies (4 atoms, 216 k-points, bands at 4 k-points): 7 s on 4 vCPUs (AMD EPYC).", "Our DFT code, r²SCAN DFPT Γ-point phonons, permittivity and Born charges with their ground state (4 atoms, 490 k-points, 5,415-point k-mesh for the density and further k-points of its own for the field's response): 2.0 min on 4 vCPUs (Intel Xeon Platinum 8488C).", "pydefect, finite-size charge corrections, 7 runs: 2 to 3 s each on 4 vCPUs, summing to 16 s.", "Our DFT code, HSE06 single point of the perfect supercell for the step to the valence-band top (48 atoms, 1 k-point): 19 s on 16 vCPUs (Intel Xeon).", "Our DFT code, HSE06 single point with band edges, on the relaxed atoms, for the step to the valence-band top (4 atoms, 245 k-points): 12 s on 16 vCPUs (Intel Xeon).", "Our DFT code, HSE06 single point with band edges for the step to the valence-band top (4 atoms, 245 k-points): 5 s on 16 vCPUs (Intel Xeon).", "Its runs, timed or not, include those on the perfect crystal, and the semilocal search for the defect's structures."]}}